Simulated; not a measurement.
{"formula": "CaMn2F6", "space_group": "P4_2/mnm", "property": "refractive index and optical absorption", "method": {"name": "r²SCAN+U by independent particles, moved to HSE06's gap, without excitons, local fields, phonons or spin–orbit coupling", "program": "dft", "known_error": "We have no test on magnets, and in our tests on 54 other crystals with direct gaps over 1.2 eV, it missed the refractive index measured below the gap by 3% on average."}, "notes": ["In a magnet one shift for all transitions is crude, and those within an ion's own shell, which colour many such crystals, are missing.", "The onsets share the error of HSE06's gap. We have no test on such salts of divalent manganese, and in our tests on ten ionic halides without moments, to which it gave 4 to 6 eV, HSE06 was 1.1 to 2.6 eV narrower than the measured band gap.", "The remaining notes are on the crystal's structure and ground state.", "In our tests on five chlorides and bromides, the gap in r²SCAN with a U was up to 1.5 eV too narrow. We have tested no fluoride, whose gap may be several eV too narrow.", "r²SCAN+U can choose the wrong magnetic order, or give one to a crystal that really has none."], "structure": {"cell": {"a": 4.986, "c": 10.163}, "sites": [["Ca", "2a", 0, 0, 0], ["Mn", "4e", 0, 0, 0.3328], ["F", "4f", 0.3154, 0.3154, 0], ["F", "8j", 0.3001, 0.3001, 0.3259]], "relaxed_in": "r²SCAN+U (U = 1.7 eV on Mn)", "starting_structure": "a calculated one from the Alexandria database"}, "values": {"refractive_index_at_long_wavelengths": 1.47, "electronic_permittivity": 2.15, "refractive_index_at_589_nm": 1.48, "refractive_index_at_589_nm_by_polarisation": {"across c": 1.47, "along c": 1.49}, "birefringence_at_long_wavelengths": 0.023, "birefringence_at_589_nm": 0.024, "abbe_number": 76, "onset_of_direct_absorption_at_1_per_μm_eV": 6.37, "onset_above_band_gap_eV": 1.1, "onset_of_direct_absorption_at_10_per_μm_eV": 7.21, "direct_absorption_at_589_nm_per_μm": 0, "efficiency_of_an_ideal_solar_cell_0.5_μm_thick_by_direct_absorption_percent": 0.0}, "ground_state": {"method": "r²SCAN+U", "program": "dft", "energy_above_hull_meV_per_atom": 32, "magnetic_order": "antiferromagnetic"}, "notes_on_the_results": {"notes": ["Every transition is moved up by 1.13 eV, which makes the least direct gap 5.47 eV, as in HSE06. The band gap in HSE06 is 5.27 eV, and without phonons nothing is absorbed between the two.", "The transition across r²SCAN+U's least direct gap, at Γ, is forbidden or nearly so: its Kane energy 2|p|²/m is under 0.01 eV. The first transition at that point whose mean Kane energy is 1 eV or more lies 2.92 eV higher.", "Direct absorption that is under 1 per μm, but can still matter in a thick piece, begins at the least direct gap of 5.47 eV.", "Some polarisation reaches 1 per μm at 6.17 eV, and at 6.78 eV all of them do, a spread of 0.61 eV. By axis, it is first reached at 6.78 eV across c and 6.17 eV along c.", "Up to 12 eV, the mean ε₂, smoothed, has peaks of 0.31 at 7.2 eV, 0.62 at 8.0 eV and 1.9 at 10.3 eV."]}, "run_times": {"this_property": ["HSE06 single point with band energies (18 atoms, 18 k-points, bands at 4 k-points, spin-polarised): 33 s on 16 vCPUs (AMD EPYC).", "r²SCAN+U single point with independent-particle optics, 2 runs (18 atoms, 144 k-points, spin-polarised): 1.9 min (1 k-point for the optics, 62 empty bands) and 29 min (85 empty bands) on 4 vCPUs (AMD EPYC).", "Together these used 2.2 vCPU-hours."]}}